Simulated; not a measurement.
{"material": "amorphous SiO₂/largely crystalline HfO₂ with an oxide layer of U, at 10.9×10¹⁴ cations/cm²", "family": "thinner and thicker dipole layers between amorphous silica and largely crystalline hafnia", "design": {"dopant": "U", "codopant": null, "share": 50, "cations": 12}, "added_cations_1e14_per_cm2": {"U": 10.88}, "method": "Learned potentials made this structure. NEP89 quenched the two films, and PET-MAD relaxed them, and then, with every mass set to 25 u, melted the middle of the stack at 5000 K, held it at 3200 K for 4.5 ps, cooled it to 1400 K in 9 ps and then to 100 K, and relaxed it. r²SCAN at 500 eV (PAW, Γ point, dipole correction) then relaxed it for up to 12 steps, towards 0.12 eV/Å. Atoms tagged 0 stayed where the potentials put them, and those tagged 2 moved as one body. The undoped stacks' and crystalline oxides' values were calculated beforehand in the DFT code, with the same PAW files. A threshold shift is the vacuum step of a blank, which is the same stack with a layer of HfO₂, less this stack's. The blank's layer has as many cations as this one. What HSE06 adds to the blank is taken from a blank with eight. No cell was tested for whether bonds still join the silica to the hafnia.", "check_against_measurements": "At this dose the method failed its check. With La, Al and Y, mean shifts from the blank were 0.37 V off, where predicting no shift gives 0.29, though the three came out in the measured order. From the stack with no layer, which wasn't the check's zero, they were 0.20 V off. The measured values were interpolated or scaled from other doses, and the other elements and quantities are unchecked at this one. No measured shift was compared for U.", "limits": "There is no silicon channel, gate metal or fixed charge, and the layer was put at the interface by hand. The potentials have no explicit long-range electrostatics. PET-MAD's energies favour large dipoles more than r²SCAN's do, so it probably exaggerates differences between layers. The slab's free faces can set its gap. The melt's height is fixed by an assumed volume for each oxide, which the added thickness mostly repeats.", "note": "This is one small glass. Its step scatters from glass to glass by 0.6 to 1.2 V, depending on the layer, so only the mean of many is a prediction. A state's shares are as the DFT code divides it among the atoms, and another division would give other shares.", "zero_of_the_shifts": "The blank only adds HfO₂ to HfO₂, which should shift nothing, yet its vacuum step lies 0.41 ± 0.05 V from that of the stack with no layer, for an unknown cause. So the zero of these shifts is unsure by about that much, and those from the blank were mostly more negative than the measured ones. This layer's mean shift is negative from the blank and positive from the stack with no layer, so the calculation doesn't show which way it moves a threshold.", "threshold_shift_of_all_cells_V": {"mean": -0.301, "standard_error": 0.068, "cells": 117, "mean_from_the_stack_with_no_layer": 0.096}, "r2SCAN": {"vacuum_step_hafnia_less_silica_eV": -0.321, "slab_gap_eV": 1.066, "highest_filled_state_shares": {"O": 0.95, "Si": 0.0, "Hf": 0.05, "U": 0.0}, "lowest_empty_state_shares": {"O": 0.12, "Si": 0.0, "Hf": 0.0, "U": 0.88}, "threshold_shift_V": -1.557, "largest_force_left_eV_per_angstrom": 2.925, "dopants": {"U": {"effective_coordination_number": 4.23, "oxygen_bond_angstrom": 1.995, "share_of_its_oxygens_on_Si": 0.26, "share_of_its_oxygens_on_Hf": 0.24}}, "Si_O_Si_bridges": 41, "oxygens_on_one_Si": 13, "O_O_bonds": 0}, "structure_from_the_learned_potentials": {"cell_angstrom": [10.5, 10.5, 33.0], "elements": "O O O O O O Si O O O O Si O Si O O O O O O Si Si O O O Si O O Si Si O O Si O O O Si Si O O O Si O Si O Si O O O O O Si Si Si O O Si Si O Si O Si O Si O O O Si O O O Si O O O Hf O O O Hf Hf Hf O O O Hf Hf O O O O O O O O O O O Hf O O Hf O Hf O Hf O O Hf Hf O O Hf O O Hf Hf Hf O O O O O Hf Hf Hf O O O O O O Hf O O O Hf Hf O O Hf Hf O O O U U O U O U O U U O O O O O O O U O O O O O O O O O O O U O O U O U U O O O O O O O O O U O O", "tags": "100011010110110101000100011010111101001101001011100110001101101100100010121122221211212212122221111112212112212121122112222121111212211211122212111111111111111111111111111111111111111111111111", "positions_angstrom": [[3.664, 8.564, 22.736], [0.661, 9.747, 8.401], [6.392, 0.08, 6.136], [7.056, 6.276, 8.025], [9.151, 2.057, 12.315], [6.511, 4.697, 9.967], [3.548, 4.322, 8.647], [1.452, 10.216, 10.952], [1.014, 5.761, 5.778], [3.22, 9.752, 12.829], [2.493, 7.039, 11.692], [2.032, 4.522, 6.077], [2.783, 8.185, 9.453], [7.008, 9.405, 10.136], [0.21, 8.219, 6.283], [8.556, 2.282, 9.745], [8.786, 9.761, 7.125], [3.224, 5.468, 9.71], [6.623, 9.384, 8.55], [3.448, 2.837, 9.295], [7.683, 5.137, 8.956], [3.305, 9.025, 14.349], [4.848, 4.446, 7.678], [6.923, 8.059, 6.2], [3.56, 4.6, 5.425], [10.028, 6.785, 9.64], [4.89, 4.282, 11.871], [0.083, 6.417, 8.189], [2.211, 0.388, 12.204], [8.781, 2.547, 8.15], [7.592, 7.962, 10.632], [0.711, 6.54, 13.589], [1.889, 9.583, 9.511], [8.042, 6.486, 19.136], [0.452, 0.403, 6.022], [9.282, 4.572, 17.592], [10.4, 6.648, 6.579], [6.131, 1.59, 6.703], [8.848, 5.76, 9.963], [6.858, 8.7, 12.96], [1.228, 3.154, 5.628], [9.706, 6.011, 13.72], [7.602, 1.926, 7.262], [0.953, 1.858, 6.589], [0.161, 7.88, 10.464], [5.069, 4.354, 6.071], [4.944, 6.839, 10.718], [5.647, 9.79, 10.948], [6.706, 1.531, 11.837], [2.431, 1.623, 7.198], [10.278, 2.245, 7.643], [9.216, 3.104, 13.575], [8.172, 1.483, 11.122], [3.51, 1.493, 8.39], [5.62, 2.829, 5.751], [5.017, 1.381, 7.856], [7.554, 7.462, 12.202], [5.737, 5.467, 11.198], [8.871, 6.285, 6.093], [3.352, 6.954, 10.356], [2.312, 9.738, 15.404], [7.275, 6.494, 6.434], [7.228, 0.376, 14.417], [2.234, 6.455, 13.159], [2.263, 4.556, 7.689], [8.531, 4.134, 8.018], [8.214, 10.435, 10.572], [10.399, 9.663, 6.955], [6.222, 5.468, 5.679], [3.064, 0.186, 9.2], [3.959, 6.079, 19.98], [7.186, 9.444, 7.015], [0.33, 10.197, 17.439], [4.058, 10.072, 27.563], [5.766, 1.603, 19.033], [9.345, 7.697, 23.468], [9.294, 2.425, 25.561], [7.554, 7.632, 27.517], [7.56, 10.074, 27.566], [5.805, 3.673, 27.145], [4.194, 10.417, 22.22], [7.556, 1.014, 26.04], [3.576, 6.396, 16.881], [8.952, 9.411, 22.526], [4.055, 2.379, 27.512], [5.912, 5.983, 20.091], [4.06, 6.259, 26.04], [9.307, 10.395, 25.752], [6.028, 9.563, 23.021], [4.054, 4.822, 27.571], [0.38, 6.286, 23.897], [2.3, 2.419, 25.56], [0.56, 4.819, 27.575], [9.302, 7.673, 25.56], [5.809, 10.396, 25.748], [8.261, 8.498, 15.565], [2.945, 0.919, 17.952], [0.918, 0.983, 19.708], [2.334, 2.284, 23.299], [0.593, 6.062, 19.822], [3.294, 3.255, 21.67], [5.809, 8.924, 27.138], [5.803, 2.422, 25.557], [2.502, 4.739, 20.144], [7.555, 4.824, 27.575], [9.418, 2.496, 23.461], [4.088, 6.382, 23.938], [0.55, 2.377, 27.516], [9.304, 3.674, 27.15], [5.666, 7.591, 23.351], [5.808, 5.143, 25.756], [9.891, 0.312, 15.148], [7.557, 6.262, 26.045], [0.763, 3.595, 23.354], [5.308, 3.264, 16.877], [2.311, 8.921, 27.138], [0.561, 6.256, 26.043], [0.424, 10.259, 22.169], [3.897, 1.131, 23.899], [2.316, 7.668, 25.553], [7.549, 2.38, 27.518], [4.064, 7.63, 27.511], [9.308, 5.147, 25.763], [0.028, 5.036, 22.065], [4.057, 1.01, 26.038], [2.294, 7.23, 23.35], [7.804, 1.293, 23.861], [7.173, 10.175, 20.225], [0.542, 1.118, 23.869], [0.565, 7.627, 27.51], [9.774, 7.411, 17.464], [2.308, 5.141, 25.753], [9.308, 8.925, 27.143], [2.67, 2.178, 15.162], [7.534, 6.856, 23.903], [0.558, 10.068, 27.569], [5.004, 2.764, 20.565], [7.42, 0.249, 22.194], [3.905, 3.622, 19.097], [2.305, 10.393, 25.749], [0.556, 1.009, 26.042], [2.306, 3.672, 27.146], [6.875, 6.191, 15.652], [5.81, 7.671, 25.553], [7.15, 8.626, 17.811], [0.377, 4.571, 16.63], [10.158, 7.667, 19.681], [7.944, 0.765, 17.25], [7.721, 6.432, 17.208], [1.88, 4.671, 18.149], [4.121, 4.73, 17.083], [4.523, 4.396, 14.727], [3.808, 3.29, 13.376], [6.048, 10.22, 18.59], [3.178, 1.736, 12.07], [8.849, 4.101, 22.554], [4.522, 9.111, 17.888], [3.075, 7.422, 14.165], [0.59, 3.667, 20.572], [6.783, 6.048, 12.271], [5.466, 0.63, 16.53], [1.073, 1.176, 15.372], [4.888, 9.368, 14.532], [5.173, 1.774, 14.034], [6.166, 4.249, 20.895], [8.922, 7.201, 12.977], [0.377, 2.407, 17.275], [8.43, 2.89, 19.392], [9.354, 4.602, 12.963], [4.099, 10.19, 20.184], [2.245, 0.689, 22.025], [0.793, 8.739, 23.409], [6.159, 7.271, 21.501], [6.671, 1.801, 15.735], [2.005, 5.831, 21.931], [9.494, 6.798, 21.684], [2.562, 9.781, 18.544], [2.522, 4.852, 13.037], [9.184, 9.474, 16.771], [5.798, 10.434, 12.966], [9.298, 9.251, 19.3], [1.917, 8.084, 18.534], [9.433, 1.311, 21.66], [10.443, 2.951, 14.633], [9.494, 5.744, 15.306], [0.968, 8.975, 20.728], [5.926, 5.634, 18.053], [5.692, 1.331, 21.801], [1.139, 0.781, 13.316], [10.024, 2.116, 19.437], [7.881, 2.985, 14.586], [1.892, 4.701, 15.632]]}, "structure_after_r2SCAN": {"cell_angstrom": [10.5, 10.5, 33.0], "elements": "O O O O O O Si O O O O Si O Si O O O O O O Si Si O O O Si O O Si Si O O Si O O O Si Si O O O Si O Si O Si O O O O O Si Si Si O O Si Si O Si O Si O Si O O O Si O O O Si O O O Hf O O O Hf Hf Hf O O O Hf Hf O O O O O O O O O O O Hf O O Hf O Hf O Hf O O Hf Hf O O Hf O O Hf Hf Hf O O O O O Hf Hf Hf O O O O O O Hf O O O Hf Hf O O Hf Hf O O O U U O U O U O U U O O O O O O O U O O O O O O O O O O O U O O U O U U O O O O O O O O O U O O", "tags": "100011010110110101000100011010111101001101001011100110001101101100100010121122221211212212122221111112212112212121122112222121111212211211122212111111111111111111111111111111111111111111111111", "positions_angstrom": [[3.43, 8.497, 22.572], [0.661, 9.747, 8.401], [6.392, 0.08, 6.136], [7.056, 6.276, 8.025], [9.242, 2.038, 12.251], [6.53, 4.657, 9.979], [3.548, 4.322, 8.647], [1.484, 10.09, 10.956], [1.014, 5.761, 5.778], [3.274, 9.854, 12.917], [2.645, 7.134, 11.68], [2.032, 4.522, 6.077], [2.794, 8.158, 9.367], [7.013, 9.403, 10.126], [0.21, 8.219, 6.283], [8.551, 2.264, 9.735], [8.786, 9.761, 7.125], [3.176, 5.445, 9.724], [6.623, 9.384, 8.55], [3.448, 2.837, 9.295], [7.683, 5.137, 8.956], [3.362, 9.044, 14.399], [4.848, 4.446, 7.678], [6.923, 8.059, 6.2], [3.56, 4.6, 5.425], [10.076, 6.694, 9.67], [4.844, 4.265, 11.892], [0.083, 6.417, 8.189], [2.114, 0.316, 12.24], [8.781, 2.547, 8.15], [7.564, 7.948, 10.602], [0.751, 6.658, 13.473], [1.914, 9.559, 9.479], [7.837, 6.515, 19.018], [0.452, 0.403, 6.022], [9.064, 4.538, 17.306], [10.4, 6.648, 6.579], [6.131, 1.59, 6.703], [8.846, 5.737, 9.972], [6.962, 8.74, 12.974], [1.228, 3.154, 5.628], [9.786, 6.021, 13.562], [7.602, 1.926, 7.262], [0.953, 1.858, 6.589], [0.233, 7.743, 10.536], [5.069, 4.354, 6.071], [4.983, 6.786, 10.581], [5.68, 9.793, 10.987], [6.809, 1.453, 11.911], [2.431, 1.623, 7.198], [10.278, 2.245, 7.643], [9.222, 3.129, 13.481], [8.236, 1.439, 11.107], [3.51, 1.493, 8.39], [5.62, 2.829, 5.751], [5.017, 1.381, 7.856], [7.542, 7.451, 12.16], [5.714, 5.426, 11.184], [8.871, 6.285, 6.093], [3.386, 6.951, 10.291], [2.385, 9.682, 15.504], [7.275, 6.494, 6.434], [7.149, 0.441, 14.698], [2.286, 6.544, 13.116], [2.263, 4.556, 7.689], [8.531, 4.134, 8.018], [8.249, 10.404, 10.531], [10.399, 9.663, 6.955], [6.222, 5.468, 5.679], [3.064, 0.186, 9.2], [3.938, 5.634, 19.476], [7.186, 9.444, 7.015], [0.343, 10.162, 17.098], [3.833, 9.931, 27.346], [5.819, 1.592, 18.99], [9.131, 7.612, 23.282], [9.07, 2.284, 25.345], [7.33, 7.491, 27.301], [7.336, 9.934, 27.349], [5.581, 3.532, 26.929], [3.981, 10.324, 22.04], [7.332, 0.873, 25.824], [3.636, 6.334, 16.466], [8.751, 9.293, 22.274], [3.831, 2.238, 27.296], [5.985, 5.909, 19.842], [3.836, 6.118, 25.823], [9.083, 10.254, 25.535], [5.821, 9.443, 22.803], [3.83, 4.681, 27.354], [0.167, 6.168, 23.633], [2.076, 2.278, 25.344], [0.336, 4.678, 27.358], [9.078, 7.532, 25.343], [5.585, 10.255, 25.532], [8.43, 8.283, 15.344], [2.756, 0.777, 17.745], [0.682, 0.659, 19.617], [2.094, 2.158, 23.116], [0.155, 5.809, 19.709], [3.158, 3.147, 21.402], [5.585, 8.783, 26.921], [5.578, 2.281, 25.341], [2.274, 4.571, 20.101], [7.331, 4.683, 27.358], [9.205, 2.372, 23.257], [3.843, 6.27, 23.713], [0.326, 2.236, 27.299], [9.08, 3.533, 26.933], [5.428, 7.476, 23.173], [5.584, 5.002, 25.539], [9.664, 0.391, 15.094], [7.333, 6.121, 25.829], [0.555, 3.49, 23.097], [6.001, 3.554, 16.792], [2.086, 8.78, 26.921], [0.336, 6.115, 25.826], [0.233, 10.13, 21.914], [3.691, 1.029, 23.676], [2.092, 7.527, 25.337], [7.325, 2.24, 27.301], [3.84, 7.489, 27.294], [9.084, 5.006, 25.546], [-0.235, 4.932, 21.818], [3.832, 0.869, 25.821], [2.065, 7.152, 23.156], [7.6, 1.15, 23.626], [6.811, 9.871, 20.042], [0.324, 1.006, 23.632], [0.341, 7.486, 27.293], [9.507, 7.345, 17.354], [2.084, 5.0, 25.536], [9.084, 8.784, 26.926], [2.538, 2.031, 14.985], [7.304, 6.76, 23.662], [0.334, 9.927, 27.352], [4.946, 2.717, 20.413], [7.213, 0.103, 21.977], [3.809, 3.294, 18.668], [2.081, 10.252, 25.532], [0.332, 0.868, 25.826], [2.082, 3.532, 26.929], [6.764, 6.069, 15.342], [5.585, 7.53, 25.337], [7.019, 8.698, 17.413], [0.245, 4.484, 16.519], [9.843, 7.536, 19.531], [8.082, 0.817, 17.429], [7.664, 6.464, 16.822], [1.857, 4.816, 18.079], [3.92, 4.776, 17.359], [4.443, 4.052, 14.813], [3.648, 3.236, 13.347], [5.592, 10.192, 18.516], [2.857, 1.788, 12.053], [8.637, 3.963, 22.305], [4.301, 8.976, 17.693], [3.109, 7.467, 14.151], [0.502, 3.427, 20.366], [6.704, 6.08, 12.276], [5.353, 0.888, 16.577], [0.941, 1.04, 15.369], [4.955, 9.33, 14.575], [5.064, 1.666, 13.85], [6.17, 4.157, 20.626], [8.943, 7.157, 12.824], [0.305, 2.439, 17.269], [8.424, 2.934, 19.277], [9.53, 4.588, 12.814], [3.897, 10.112, 19.95], [2.048, 0.586, 21.821], [0.569, 8.664, 23.23], [5.73, 7.131, 21.276], [6.571, 2.087, 15.699], [1.843, 5.754, 21.655], [9.196, 6.683, 21.517], [2.202, 9.627, 18.168], [2.553, 4.94, 13.052], [8.732, 9.61, 16.633], [5.834, 10.413, 13.016], [9.185, 9.266, 19.095], [1.592, 7.92, 18.26], [9.208, 1.181, 21.433], [10.389, 2.924, 14.614], [9.526, 5.745, 15.14], [0.741, 8.66, 20.611], [5.802, 5.875, 17.777], [5.502, 1.257, 21.623], [0.98, 0.492, 13.345], [9.837, 1.885, 19.279], [7.817, 3.113, 14.339], [1.804, 4.564, 15.599]]}, "run_times": ["melt and quench of 2 cells with the learned potential PET-MAD, 64 runs (192 atoms): 3,184 to 7,906 s each on 4 vCPUs (AMD EPYC, Intel Xeon).", "r²SCAN relaxation, 128 runs (192 atoms): 1,016 to 10,690 s each on 16 vCPUs (AMD EPYC, Intel Xeon).", "HSE06 single point, 4 runs (192 atoms): 844 to 1,442 s each on 16 vCPUs (AMD EPYC)."]}